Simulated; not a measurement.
{"formula": "TiSb2", "space_group": "I4/mcm", "property": "Seebeck coefficient against doping and temperature", "of": {"carriers": "electrons"}, "method": {"name": "Boltzmann equation at a constant relaxation time, on HSE06's bands with spin–orbit coupling, as our own script fitted them to its levels and r²SCAN's", "program": "The DFT code and BoltzTraP2 26.3.1", "known_error": "In our tests on five undoped semimetals at 300 K, it had the wrong sign in two, and missed the measured coefficients by 8 to 79 μV/K, while it gave another, Fe₂VAl, a false gap of about 1 eV. In later tests with the DFT code on ScAs and WSi₂, whose bands overlap by over 1 eV, it had the right signs, and missed their small coefficients by up to 7 μV/K. Our only test on a doped crystal whose bands overlap by over 0.1 eV in r²SCAN was Cu₃SbSe₄, which is really a semiconductor, and there it missed measured coefficients by up to 370 μV/K."}, "notes": ["Each mass is that of one parabolic band with as many electrons and the same conductivity or Seebeck coefficient. Those are of the electrons alone, and count the undoped crystal's own among them.", "The values without an axis are for grains of all orientations side by side.", "While one sign of carrier conducts, the coefficient depends on how the relaxation time changes with energy, and not on its length. The second set of values has scattering in proportion to the density of states, which in doped crystals missed measurements by more, nearly always falling short, and sometimes had the wrong sign. Among undoped semimetals it had the measured sign in CoSi, NbP, NbAs, TaAs and ScAs, but on r²SCAN's bands not in Fe₂VAl.", "Doping only moves the Fermi level in the static crystal's bands, which is crude at 10²¹ per cm³. Phonon drag and polarons are left out, and whether the crystal can be so doped or so heated isn't calculated."], "caution": "Some of these results are doubtful; see the notes after them.", "structure": {"cell": {"a": 6.695, "c": 5.804}, "sites": [["Ti", "4a", 0, 0, 0.25], ["Sb", "8h", 0.1518, 0.6518, 0]], "relaxed_in": "r²SCAN", "starting_structure": "a measured one from the Crystallography Open Database"}, "values": {"net_doping_per_cm3": [1e+18, 1e+19, 1e+20, 1e+21], "seebeck_coefficient_microvolt_per_K": {"300 K": [-18, -19, -19, -20], "600 K": [-31, -31, -33, -42], "900 K": [-29, -30, -33, -55]}, "seebeck_coefficient_with_scattering_by_density_of_states_microvolt_per_K": {"300 K": [8, 8, 8, 16], "600 K": [12, 12, 13, 19], "900 K": [12, 12, 13, 15]}, "seebeck_coefficient_by_axis_microvolt_per_K": {"a": {"300 K": [-9, -9, -10, -16], "600 K": [-14, -15, -17, -34], "900 K": [-14, -14, -18, -43]}, "c": {"300 K": [-34, -33, -32, -25], "600 K": [-56, -57, -57, -52], "900 K": [-54, -54, -58, -71]}}, "conductivity_over_relaxation_time_1e18_per_ohm_m_s": {"300 K": [69, 69, 71, 93], "600 K": [70, 70, 72, 92], "900 K": [76, 76, 77, 94]}, "conductivity_over_relaxation_time_by_axis_1e18_per_ohm_m_s": {"a": {"300 K": [62, 62, 63, 75], "600 K": [64, 64, 65, 76], "900 K": [70, 70, 70, 80]}, "c": {"300 K": [82, 82, 87, 130], "600 K": [82, 82, 86, 120], "900 K": [88, 88, 91, 120]}}, "undoped_seebeck_coefficient_microvolt_per_K": {"300 K": -18, "600 K": -31, "900 K": -29}, "undoped_seebeck_coefficient_with_scattering_by_density_of_states_microvolt_per_K": {"300 K": 8, "600 K": 12, "900 K": 12}, "undoped_seebeck_coefficient_by_axis_microvolt_per_K": {"a": {"300 K": -9, "600 K": -14, "900 K": -14}, "c": {"300 K": -34, "600 K": -56, "900 K": -54}}, "undoped_conductivity_over_relaxation_time_1e18_per_ohm_m_s": {"300 K": 69, "600 K": 70, "900 K": 76}, "undoped_conductivity_over_relaxation_time_by_axis_1e18_per_ohm_m_s": {"a": {"300 K": 62, "600 K": 64, "900 K": 70}, "c": {"300 K": 82, "600 K": 82, "900 K": 88}}, "undoped_carriers_of_each_sign_per_cm3": {"300 K": 4.2e+20, "600 K": 4.9e+20, "900 K": 6.2e+20}, "fermi_level_above_the_conduction_band_bottom_eV": {"300 K": [0.18, 0.18, 0.19, 0.29], "600 K": [0.17, 0.17, 0.18, 0.27], "900 K": [0.15, 0.15, 0.16, 0.25]}, "conductivity_mass_in_electron_masses": {"300 K": [0.32, 0.33, 0.34, 0.5], "600 K": [0.39, 0.39, 0.4, 0.54], "900 K": [0.47, 0.48, 0.49, 0.59]}, "seebeck_mass_in_electron_masses": {"300 K": [1.1, 1.1, 1.1, 1.3], "600 K": [1.2, 1.2, 1.2, 1.5], "900 K": [1.4, 1.4, 1.4, 1.7]}, "highest_power_factor_over_relaxation_time_1e10_W_per_m_K2_s": {"300 K": 3.8, "600 K": 16, "900 K": 29}, "doping_at_that_power_factor_per_cm3": {"300 K": 8e+20, "600 K": 1e+21, "900 K": 1e+21}, "seebeck_coefficient_at_that_power_factor_microvolt_per_K": {"300 K": -21, "600 K": -42, "900 K": -55}, "overlap_of_these_bands_eV": 0.87}, "ground_state": {"method": "r²SCAN", "program": "dft", "energy_above_hull_meV_per_atom": 0, "magnetic_order": "none"}, "notes_on_the_results": {"notes": ["The bands are r²SCAN's, corrected by a fit to HSE06's own levels at 74 k-points. Near the edges the fit misses a point that is left out of it by about 20 meV, on average.", "The bands have an overlap of 0.87 eV, against an overlap of 0.73 eV in r²SCAN with spin–orbit coupling. A narrow gap or an overlap can change much with the method, and these results with it. HSE06 was made self-consistent on a thin k-mesh, which can widen a narrow gap by about 0.05 eV.", "Within 0.3 eV of their bottom, the conduction bands have minima at a point near k = (0.5, 0.5, 0.4) (4 valleys) and at a point near k = (0.01, 0, 0.58) (2 valleys, 0.17 eV higher). Here k is in the reciprocal axes of the conventional cell. Valleys with a barrier of under 15 meV between them count as one.", "BoltzTraP2 interpolated the bands from 744 k-points that symmetry leaves distinct, and misses further points in and around the overlap by about 5 meV.", "If the real crystal has a gap, even HSE06 may leave it too narrow or closed, since the structure was relaxed without one, which can move the bonds that set it.", "The undoped crystal's own electrons and holes change the coefficient by 10 μV/K or more up to 10²¹ per cm³ at 300 K, up to 10²¹ at 600 K and up to 10²¹ at 900 K, and the second set's often at heavier doping and lower temperature too. Those values hang on the overlap, and on giving electrons and holes the same relaxation time.", "The undoped values hang on the overlap, and the coefficient above all on the assumption that electrons and holes have the same relaxation time. At 300, 600 and 900 K the two sets disagree even in its sign, so the bands alone don't settle it.", "The highest power factor is sought among the dopings of 10¹⁷ to 10²¹ per cm³ that give the coefficient the carriers' own sign, and leave the Fermi level within 0.5 eV of the overlap. At 600 and 900 K it is still rising at one of those limits. At 300, 600 and 900 K its coefficient is under 100 μV/K in size, so the carriers' own conduction of heat would leave a poor thermoelectric.", "The remaining notes are on the crystal's structure and ground state.", "Learned potentials relaxed some other structures of this formula and put them higher, and DFT didn't calculate them, so one may still be lower."]}, "run_times": {"this_property": ["r²SCAN+SOC single point with band energies, 11 runs (6 atoms, 360 k-points): from 8 s (bands at 14 k-points) to 22 s (bands at 127 k-points) on 16 vCPUs (AMD EPYC), summing to 2.9 min.", "Gaussian-process model of a hybrid's correction to the bands, 4 runs: 2 to 3 s each on 4 vCPUs (Intel Xeon), summing to 9 s.", "HSE06+SOC single point with band energies, 3 runs (6 atoms, 3×3×3 k-mesh, light settings): from 4.8 min (bands at 20 k-points) to 5.6 min (bands at 28 k-points) on 16 vCPUs (AMD EPYC), summing to 16 min.", "BoltzTraP2, band interpolation and Boltzmann transport (6 atoms, 9 bands, 744 irreducible k-points): 27 s on 4 vCPUs (Intel Xeon).", "BoltzTraP2, band interpolation and search for valleys (6 atoms, 9 bands, 744 irreducible k-points): 22 s on 4 vCPUs (Intel Xeon).", "Together these used 5.1 vCPU-hours."]}}